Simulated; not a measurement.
{"formula": "C2H10BGa", "space_group": "P2_12_12_1", "property": "band gap", "method": {"name": "HSE06, without phonons or spin–orbit coupling, but for the values that name the coupling", "program": "dft", "known_error": "In our tests on crystals of molecules or rare-gas atoms, HSE06's gap was 2 to 4.6 eV narrower than our G₀W₀'s and 3.8 narrower than one measured band gap, though 0.3 above one edge of absorption."}, "notes": ["HSE06's band edges were sought on its k-mesh, at points where the ground state's bands lie at or near their edges, and where its own levels pointed to a narrower gap. So a place that symmetry doesn't fix is usually taken from those bands, and is only rough.", "Coordinates of k are in the reciprocal axes of the conventional cell."], "structure": {"cell": {"a": 6.085, "b": 7.293, "c": 11.181}, "sites": [["Ga", "4a", 0.1113, 0.072, 0.3686], ["B", "4a", 0.0327, 0.8597, 0.1288], ["C", "4a", 0.0757, 0.4024, 0.0451], ["C", "4a", 0.1054, 0.9082, 0.7908], ["H", "4a", -0.007, 0.8304, 0.8473], ["H", "4a", -0.0132, 0.7627, 0.4475], ["H", "4a", 0.0635, 0.4787, 0.3165], ["H", "4a", 0.0354, 0.0427, 0.7722], ["H", "4a", 0.0851, 0.4406, 0.9509], ["H", "4a", 0.0859, 0.7379, 0.2021], ["H", "4a", 0.0985, 0.3015, 0.4477], ["H", "4a", 0.1269, 0.8361, 0.7062], ["H", "4a", 0.1984, 0.9052, 0.0781], ["H", "4a", 0.241, 0.4079, 0.0825]], "relaxed_in": "r²SCAN+rVV10", "starting_structure": "a measured one from the Crystallography Open Database"}, "values": {"band_gap_eV": 6.62, "gap_type": "indirect", "valence_top_at": "Γ", "conduction_bottom_at": "near k = (0.31, 0, 0)", "least_direct_gap_eV": 6.65, "least_direct_gap_at": "near k = (0.25, 0, 0)", "band_gap_with_spin_orbit_eV": 6.62}, "ground_state": {"method": "r²SCAN+rVV10", "program": "dft", "energy_above_hull_meV_per_atom": 92, "band_gap_eV": 5.78, "magnetic_order": "none"}, "notes_on_the_results": {"notes": ["Spin–orbit coupling doesn't change the gap in r²SCAN on this structure, and so is taken not to change HSE06's.", "The remaining notes are on the crystal's structure and ground state.", "Its volume ends 12% smaller than in the measured structure from which it began. The calculation leaves out thermal and zero-point expansion."]}, "run_times": {"this_property": ["HSE06 single point with band energies (56 atoms, 12 k-points, bands at 9 k-points): 30 s on 16 vCPUs (AMD EPYC).", "r²SCAN single point (56 atoms, 16 k-points): 24 s on 4 vCPUs (Intel Xeon).", "r²SCAN single point (56 atoms, 90 k-points): 12 s on 16 vCPUs (AMD EPYC).", "r²SCAN single point with band energies, 3 runs (56 atoms, 16 k-points): from 11 s (bands at 31 k-points) to 30 s (bands at 59 k-points) on 16 vCPUs (Intel Xeon), summing to 52 s.", "r²SCAN+SOC single point with band energies (56 atoms, 16 k-points, with a search for the band edges over many further k-points): 1.9 min on 16 vCPUs (Intel Xeon).", "Together these used 56 vCPU-minutes.", "Of these, the runs added for a study of the band edges with spin–orbit coupling (methods run: r²SCAN, r²SCAN+SOC) used 48 vCPU-minutes.", "A calculation may also rest on runs that weren't added for it."]}}